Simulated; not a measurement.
{"formula": "La6Ru2IrAu", "space_group": "R3", "property": "Mössbauer parameters", "of": {"nucleus": "197Au"}, "method": {"name": "r²SCAN", "program": "dft", "known_error": "Those of linear gold(I) were 11 to 38% too small, and those of square-planar gold(III) up to 1.9 mm/s off, most of all where the measured one is near zero."}, "notes": ["Spin–orbit coupling is left out, which can move the gradients at and beside Ir and Au. In our tests it moved some heavy elements' by next to nothing, and Bi's in Bi₂Se₃ by over half.", "The line was fitted to shifts from −1.47 to +2.45 mm/s, so one outside that range may be further off."], "values": {"sites": {"Au": {"isomer_shift_mm_per_s": null, "quadrupole_splitting_mm_per_s": -1.31, "Vzz_1e21_V_per_m2": -12.4, "asymmetry": 0, "Vzz_axis": "along c"}}}, "structure": {"cell": {"a": 7.275, "c": 19.998}, "sites": [["La", "9b", -0.0001, 0.6367, 0], ["La", "9b", 0.0126, 0.3442, 0.5054], ["Ru", "3a", 0, 0, 0.2553], ["Ru", "3a", 0, 0, 0.7602], ["Ir", "3a", 0, 0, 0.5827], ["Au", "3a", 0, 0, 0.0808]], "relaxed_in": "r²SCAN", "starting_structure": "a calculated one from the Alexandria database"}, "ground_state": {"method": "r²SCAN", "program": "dft", "energy_above_hull_meV_per_atom": 77, "magnetic_order": "none"}, "notes_on_the_results": {"notes": ["The parameters are for atoms at rest. Velocities are for the γ ray of 77.3 keV. The splitting has the sign of eQVzz, for the ground level's tabulated quadrupole moment Q of +547 mb (Stone, IAEA, INDC(NDS)-0833, 2021).", "At Au the isomer shift comes out as +8.86 mm/s.", "By Löwdin's projections in the DFT code, Au's d orbitals hold 9.59 electrons, and dxy + dx²−y² − (dxz + dyz)/2 − dz² is 0.00, with z along the axis of Vzz. These counts move charge from anions to cations, so they compare only between sites with like neighbours, and to about 0.03 electron. A positive imbalance makes Vzz more positive, but uneven p orbitals, which aren't counted, often outweigh it.", "The isomer shift is against a source in Pt, from the density at the nucleus by a straight line that is fitted to the measured shifts of 12 sites. It misses those by nearly a fifth of their range, so the shift isn't given as a value."]}, "run_times": {"this_property": ["r²SCAN single point with electric field gradients (10 atoms, 11×11×11 k-mesh): 2.2 min on 16 vCPUs (Intel Xeon).", "r²SCAN single point with electric field gradients on a coarser k-mesh as a check (10 atoms, 9×9×9 k-mesh): 6.3 min on 4 vCPUs (Intel Xeon).", "r²SCAN single point (10 atoms, 324 k-points): 19 s on 16 vCPUs (AMD EPYC).", "Together these used 66 vCPU-minutes."]}}